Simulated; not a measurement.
{"formula": "CuAu2PS4", "space_group": "P1", "property": "lattice thermal conductivity", "of": {"temperature_K": 600}, "method": {"name": "the phonons' Boltzmann equation with three-phonon, four-phonon and isotope scattering, and wave-like tunnelling between branches, on forces from r²SCAN", "program": "The DFT code, phono3py 4.13 and FourPhonon 1.3, with our own scripts for the force constants", "known_error": "In our tests near 300 K, some in PBEsol, crystals that were too anharmonic for this method or had imaginary modes came out at 0.3 to 4 times the measured value."}, "notes": ["The crystal is taken as perfectly ordered, and any mixing of its elements on one kind of site, as in a solid solution, would usually lower the conductivity, and greatly if their masses differ widely.", "An element's sites are numbered in the order in which the structure lists them.", "Wavevectors q are in the reciprocal axes of the conventional cell.", "The values leave out spin–orbit coupling.", "The remaining notes are on the crystal's structure and ground state.", "r²SCAN puts Cu's and Ag's filled d levels too high, so such a compound's gap is typically 0.6 to 1.1 eV too narrow, and can close.", "With spin–orbit coupling a gap in r²SCAN is usually too narrow, so it needn't be nearer the real one than the gap without."], "caution": "Some of these results are doubtful; see the notes after them.", "structure": {"cell": {"a": 5.914, "b": 5.968, "c": 6.129, "alpha": 118.1, "beta": 116.71, "gamma": 90.58}, "sites": [["Cu", "1a", 0, 0, 0], ["Au", "1a", 0.4802, 0.6387, 0.9466], ["Au", "1a", 0.4966, 0.7229, 0.4809], ["P", "1a", 0.7648, 0.2374, 0.4895], ["S", "1a", 0.0365, 0.5904, 0.6863], ["S", "1a", 0.4127, 0.2654, 0.2027], ["S", "1a", 0.697, 0.1824, 0.7728], ["S", "1a", 0.9074, 0.936, 0.291]], "relaxed_in": "r²SCAN", "starting_structure": "a calculated one from the Alexandria database"}, "values": {"conductivity_W_per_m_K": null}, "ground_state": {"method": "r²SCAN", "program": "dft", "energy_above_hull_meV_per_atom": 57, "magnetic_order": "none"}, "notes_on_the_results": {"notes": ["The conductivity isn't settled, since at 600 K the calculated widths of its phonons are on average 16.7% of their frequencies, counting none as over 100%, and we trust this perturbation theory only up to 8%. Without four-phonon scattering, whose calculated rates are unsure once they are so high, the mean width would be 10.6%. The fitted force constants give no imaginary phonon.", "The solution itself came to 0.44 W/(m K), as a mean over directions. That and the figures below may be far off, and count as no values. In our tests, crystals that were too anharmonic mostly came out at 0.4 to 0.9 times their measured conductivities, but CuI at 4 times. The force constants were fitted to the forces in 296 randomly displaced supercells, with Born charges found by perturbation theory with r²SCAN.", "By direction, the solution came to 0.41 W/(m K) along a, 0.47 along b and 0.37 along c, and its principal values are 0.36, 0.37 and 0.58. The lowest lies 25° from c.", "The heat capacity is 1.96 MJ/(m³ K). In displacements as large as classical thermal motion's, the cubic forces are 29% of the harmonic ones. The strongest bonds set that figure, which says little of a loosely held atom. Over all the modes, most of which carry little heat, the phonons' widths are on average 16.7% of their frequencies, and would be 10.6% without four-phonon scattering. Four-phonon collisions make 32% of the scattering of those that carry the heat.", "Half of the heat is carried by phonons below 20 cm⁻¹, and nine tenths below 49, in a spectrum that reaches 523 and whose widest gap runs from 380 to 452. Half is carried by free paths of over 13 nm, in modes that hold 0.23% of the heat capacity. Half is carried by phonons that are faster than 1.6 km/s, and half by those that live longer than 7.0 ps. These medians follow whichever modes still carry the heat, so more scattering can raise them.", "By frequency, in steps of 20 cm⁻¹ from zero, the shares of the heat are 51, 34, 7, 1, 2, 0, 0 and 1%, with 5% above 160. By branch, counted from the lowest at each wavevector, the first 6 carry 32, 31, 27, 1, 0 and 0%, and the other 18 together 8%.", "These are the 8 modes with the largest shares of the heat on this mesh of 1,331 wavevectors, each with its number of equivalent wavevectors, its frequency, speed and lifetime, and their joint share: branch 1 at q = (1/11, 0, 0), ×2, 8 cm⁻¹, 1.6 km/s, 46 ps, 3.2%; branch 1 at q = (0, 1/11, 0), ×2, 9 cm⁻¹, 1.6 km/s, 42 ps, 2.9%; branch 2 at q = (0, 1/11, 0), ×2, 12 cm⁻¹, 2.0 km/s, 22 ps, 2.6%; branch 1 at q = (1/11, −1/11, 0), ×2, 11 cm⁻¹, 1.5 km/s, 42 ps, 2.5%; branch 3 at q = (0, 1/11, −1/11), ×2, 17 cm⁻¹, 2.7 km/s, 11 ps, 2.3%; branch 2 at q = (1/11, 0, 0), ×2, 10 cm⁻¹, 1.6 km/s, 31 ps, 2.2%; branch 3 at q = (0, 0, 1/11), ×2, 18 cm⁻¹, 2.7 km/s, 12 ps, 2.2%; branch 3 at q = (0, 1/11, 0), ×2, 21 cm⁻¹, 3.2 km/s, 7.7 ps, 2.2%. The modes nearest Γ also stand for the longer waves that the mesh misses, so their shares, and those of the lowest frequencies, depend on the mesh. The four-phonon rates are sampled at random, so the lifetime and share of a mode that is scattered mostly that way can be far off.", "It would be 33% higher without four-phonon scattering, the same with one isotope of each element, and the same by relaxation times, which treat every collision as resisting the flow. Tunnelling between modes gives 44% of it, or 0.19 W/(m K), which is left out of the shares of the heat above. Our own correction for the longest sound waves, which phono3py's mesh samples poorly, gives 11% of the conductivity. In grains of 100 nm, whose walls scatter every phonon, it is 0.39 W/(m K), or 89% as much. That includes 0.19 W/(m K) of tunnelling, which was calculated again with the walls' scattering added to the modes' widths. Of the heat in those grains, tunnelling aside, half is carried below 22 cm⁻¹ and nine tenths below 64, and the lowest three branches carry 89%. With tunnelling, the conductivity within such a grain is 0.37 W/(m K) along a, 0.43 along b and 0.33 along c. Tunnelling isn't calculated again for the mean values without four-phonon scattering and with one isotope of each element, but is held at 0.19 W/(m K).", "By the fitted force constants, the lowest optical mode at Γ is 50 cm⁻¹, with 65% of its kinetic energy on Au (55% on Au1 and 10% on Au2), 20% on Cu and 13% on S; and the lowest mode of the waves that double the cell, at q = (1/2, 0, 1/2), is 28 cm⁻¹, with 82% of its kinetic energy on Au (59% on Au1 and 23% on Au2) and 12% on S. Under 40 cm⁻¹ the fit can be off by tens of cm⁻¹, and can hide a weak instability. A mode can be low because its atoms are heavy, so these shares needn't show which atom is held most loosely.", "At 600 K its phonons are strongly damped. Heat then also shifts their frequencies, which is left out, and can change the value by a third or more.", "A separate calculation of its harmonic spectrum, by frozen waves, found no imaginary mode at its own wavevectors."]}, "run_times": {"this_property": ["Drawing of randomly displaced supercells: 2 s on 4 vCPUs (AMD EPYC).", "r²SCAN single point, 76 runs: from 5 s (40 atoms, 9 k-points) to 25 s (40 atoms, 16 k-points) on 16 vCPUs, summing to 10 min.", "r²SCAN single point, 224 runs: from 15 s (24 atoms, 12 k-points) to 61 s (40 atoms, 2×2×2 k-mesh) on 4 vCPUs (Intel Xeon), summing to 1.9 h.", "r²SCAN DFPT permittivity and Born charges with their ground state (8 atoms, 5×5×5 k-mesh, further k-points of its own for the field's response): 85 s on 16 vCPUs (Intel Xeon).", "phono3py and FourPhonon, phonon Boltzmann transport with three-phonon scattering and randomly sampled four-phonon processes, after a fit of force constants to given forces (8 atoms, 1,331 three-phonon q-points): 14 min on 16 vCPUs (AMD EPYC).", "Together these used 15 vCPU-hours."]}}